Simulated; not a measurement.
{"title": "Br• breaking the last Si–Si back bond of (*Si)SiBr₃, on Si(100)-(2×1), with one H on each dimer atom (after 2 HBr)", "sort": "a radical's attack on the last back bond", "process": "chemical etching, by neutral molecules or atoms in a vacuum, with no ions, light or solvent", "equation": "(*Si)SiBr₃ + Br(g) → *Si• + SiBr₄(g)", "notation": "A star marks an atom that is bound to the rest of the solid, a dot a dangling bond, and (g) one molecule or atom in the gas.", "surface": "Si(100)-(2×1), with one H on each dimer atom. On the reacting Si atom, Br took the place of H. The surface had already been through (*Si)₂(*SiH)SiBr + HBr(g) → (*Si)₂SiBr₂ + *SiH₂. Then came (*Si)₂SiBr₂ + HBr(g) → (*Si)SiBr₃ + *SiH. Each earlier step gave the lowest such product that a search found, whatever its barrier.", "molecules": ["Br, bromine atom"], "series": [{"series": "A radical breaks one of a surface atom's bonds (the etchant: Br; the atom's end groups: Br₃; the atom's bonds to the solid: 1; the atom that the radical attacks: the reacting one; the earlier steps: 2 × HBr; the kind of bond: one to the solid)", "what_changes": "the surface and its site", "here": "Si(100)-(2×1), with one H on each dimer atom; site 1; (*Si)SiBr₃; bond to *Si (a back bond)"}, {"series": "A radical breaks one of a surface atom's bonds (the etchant: Br; the surface: Si(100)-(2×1), with one H on each dimer atom; the site: 1; the atom's end groups at first: Br; the atom that the radical attacks: the reacting one; the kind of bond: one to the solid; the earlier steps' gas: HBr)", "what_changes": "the number of earlier steps on that atom, and where an atom has unlike bonds the one that breaks", "here": "2, (*Si)SiBr₃, bond to *Si (a back bond)"}, {"series": "A radical breaks one of a surface atom's bonds (the etchant: X; the surface: Si(100)-(2×1), with one H on each dimer atom; the site: 1; the bond: to *Si (a back bond); the atom's end groups: X₃; the atom's bonds to the solid: 1; the atom that the radical attacks: the reacting one; the earlier steps: 2 × HX)", "what_changes": "the halogen X", "here": "Br"}], "method": {"slab": "The slab was cut from the bulk crystal, with 7 atomic layers and an H-capped back. The lowest 2 layers and their H are held. For this record DFT relaxed all but the 32 held atoms of the slab's 84 (Si₅₆H₂₅Br₃), in a periodic cell of 10.87 by 10.87 Å at 90° (1.18 nm²) that is 27.5 Å high.", "dft": "Plane-wave PAW DFT, with a cutoff of 510 eV (around which the plane waves fade out), a 2×2 mesh of k-points shifted from Γ by 0.5 and 0.5 of a step, Gaussian smearing of 0.01 eV and a dipole correction. Each gas is one molecule in a box, at the same cutoff. Structures were converged on r²SCAN+rVV10's own forces, to 0.03 eV/Å unless a doubt says otherwise, by our optimiser, in which a learned potential only chooses the next point. Each energy is then a single point with a search for lower electronic states, magnetic ones included. The values in HSE06-D3(BJ), rev-vdW-DF2 and RPBE are such single points on r²SCAN+rVV10's structures, and not those methods' own minima or saddles. RPBE has no dispersion term, so can put a state that dispersion binds, as it does a large adsorbed molecule, far too high.", "search": "Paths were searched with the potential PET-MAD (PET-MAD-S 1.6, learned from r²SCAN without spin), with D3(BJ) added. From 1 choice of reacting atoms it relaxed 95 poses with the bonds half made, tried to climb from 1 of them to saddles, and drove the bonds from 10 other starts, and found 4 paths, repeats included. 3 of the lowest paths were then tried in DFT. The record gives one that runs downhill from the gas if there is one, and otherwise the lowest, preferring those without side reactions. Each saddle has a negative curvature in DFT, and was followed down on both sides. A lower path, or another reaction altogether, may exist. Any barrier between the gas and the path's start wasn't searched for in DFT. Beside those counts, a second search from 21 new starts, with another learned potential, offered DFT two further paths. Paths that begin after some other reaction were refused. The lowest product was also sought by a second search, from new starts. In a further try DFT led the etchant to the bond along 5 open lines, which PET-MAD had helped to choose. On a line, one of the etchant's atoms was held near points 0.2 Å apart while the rest relaxed roughly, and was then let go. Saddles were sought freely from the humps of any line that ended as asked. Of 5 starts, 5 gave the step's new bonds with no other change, and none took the etchant to another atom or bond. That gave no sound path that is over 0.1 eV lower.", "clusters": "A value “on a cluster” is the slab's in HSE06-D3(BJ), plus the named method's less HSE06-D3(BJ)'s on H9Br4Si5, which is cut from each structure around the reacting atoms, with H on its 8 cut bonds. A gas is its own cluster. Those runs are the DFT code's, all-electron and scalar-relativistic, with the functionals in x2c-TZVPPall with added diffuse functions, and with no counterpoise correction. CCSD(T) is on restricted Hartree–Fock orbitals, with a frozen core and frozen natural orbitals, in x2c-TZVPPall, and MP2 adds the step to x2c-QZVPPall with diffuse functions, without extrapolating. Whatever the cluster leaves out, such as most of a molecule's binding by dispersion, stays the hybrid's.", "zero_point_terms": "They are harmonic, from the vibrations of 10 atoms at and around the reacting bonds, with all the others held.", "warnings": "The optimiser's points go through the program's interface for dynamics, which can warn of a trajectory's energy whenever the search jumps to an unrelated structure. A real change of electronic state at a given structure shows against its single point, and is then listed as a doubt."}, "known_errors": ["For five abstractions of H from silanes and germane by H or Br atoms in the gas, whose measured activation energies are 0.03 to 0.22 eV, r²SCAN+rVV10 and HSE06-D3(BJ) gave no barrier, and CCSD(T) on r²SCAN+rVV10's paths was 67% too low, so all missed our mark. The highest step of one atom's removal didn't predict the measured activation energies of eight whole etches of Si and SiO₂, and missed our mark. Three of those, all by halogens or their atoms, had a stage for which no path to a stable product was found, and the other five were off by 0.8 eV on average (about 80%).", "In a random 44 steps with a whole barrier, a harder search from another seed moved that by a mean 0.04 eV (3%), and lowered no highest saddle by over 0.05 eV, but in two it found only a barrier 0.3 or 0.5 eV (5 or 48%) higher. Of eight with a partial or stray path, it lowered one by 1.05 eV (75% of those barriers' mean). Of 11 with no barrier, it gave a saddle in one. ", "Energies are electronic ones, extrapolated to no smearing, with no zero-point, thermal or entropy terms and no spin–orbit coupling. They hold for this slab and coverage, and the slab's size wasn't varied for this case.", "A surface that earlier steps prepared may not be in its lowest form. ", "The earlier steps leave the group in a pit, where its neighbours' new atoms can press on it, and its leaving relieves that strain. ", "A radical's barrier depends on the side from which it comes, and even a harder search can miss the best side. "], "doubts": ["Semilocal DFT spreads an unpaired electron too widely, which usually lowers a radical's barriers, and can remove them.", "Spin–orbit coupling is left out. It lowers a free halogen atom more than a bound one, so energies from the gas are too low, slightly for Cl and most for I.", "This is the flat monohydride, whereas a wafer that was last cleaned in HF is rougher and richer in H.", "Some of these results are doubtful; see the notes after them."], "reacting_bonds": {"mechanism_searched": "The radical binds to the reacting Si atom, and the bond parts. An attack on the bond's other atom is another step.", "site_and_mechanism": "directly", "bonds_to_form": ["Si49–Br85"], "bonds_to_break": ["Si49–Si48"]}, "outcome": "One saddle was found on the path.", "values": [{"quantity": "barrier", "definition": "The energy of the saddle less that of the path's start.", "eV": {"r²SCAN+rVV10": 0.66, "CCSD(T) on a cluster": null, "HSE06-D3(BJ)": 0.87, "rev-vdW-DF2": 0.55, "RPBE": 0.73, "ωB97M-V on a cluster": null}, "agreement": "The slab's 3 methods with dispersion span 0.32 eV, or 48% of r²SCAN+rVV10's value.", "zero_point_term_to_add_eV": {"r²SCAN+rVV10": -0.01}}, {"quantity": "saddle's energy from the gas", "definition": "The energy of the saddle less that of the reactants apart. It's negative where the saddle lies below the gas's level.", "eV": {"r²SCAN+rVV10": 0.21, "CCSD(T) on a cluster": null, "HSE06-D3(BJ)": 0.47, "rev-vdW-DF2": -0.01, "RPBE": 0.48, "ωB97M-V on a cluster": null}, "agreement": "The slab's 3 methods with dispersion lie on both sides of zero, and span 0.48 eV, or 229% of r²SCAN+rVV10's value. RPBE, without dispersion, has the same sign as r²SCAN+rVV10.", "zero_point_term_to_add_eV": {"r²SCAN+rVV10": -0.01}}, {"quantity": "reverse barrier", "definition": "The energy of the saddle less that of the path's end.", "eV": {"r²SCAN+rVV10": 2.27, "CCSD(T) on a cluster": null, "HSE06-D3(BJ)": 2.32, "rev-vdW-DF2": 1.94, "RPBE": 2.77, "ωB97M-V on a cluster": null}, "agreement": "The slab's 3 methods with dispersion span 0.38 eV, or 17% of r²SCAN+rVV10's value.", "zero_point_term_to_add_eV": {"r²SCAN+rVV10": -0.02}}, {"quantity": "adsorption energy", "definition": "The energy of the path's start less that of the reactants apart. It's negative where the gas binds, before it reacts. Only places near the reacting sites were searched.", "eV": {"r²SCAN+rVV10": -0.44, "CCSD(T) on a cluster": -0.24, "HSE06-D3(BJ)": -0.4, "rev-vdW-DF2": -0.56, "RPBE": -0.25, "ωB97M-V on a cluster": -0.26}, "agreement": "The slab's 3 methods with dispersion agree on the sign, and span 0.16 eV, or 36% of r²SCAN+rVV10's value. RPBE, without dispersion, has the same sign as r²SCAN+rVV10.", "zero_point_term_to_add_eV": {"r²SCAN+rVV10": 0.0}}, {"quantity": "reaction energy", "definition": "The energy of the products apart less that of the reactants apart. It's negative where the step releases energy. The surface after was relaxed from this path's end, and may not be in its lowest form.", "eV": {"r²SCAN+rVV10": -1.65, "CCSD(T) on a cluster": null, "HSE06-D3(BJ)": -1.22, "rev-vdW-DF2": -1.53, "RPBE": -2.59, "ωB97M-V on a cluster": null}, "agreement": "The slab's 3 methods with dispersion agree on the sign, and span 0.43 eV, or 26% of r²SCAN+rVV10's value. RPBE, without dispersion, has the same sign as r²SCAN+rVV10.", "zero_point_term_to_add_eV": {"r²SCAN+rVV10": 0.0}}, {"quantity": "reaction energy before anything leaves", "definition": "The energy of the path's end less that of the reactants apart.", "eV": {"r²SCAN+rVV10": -2.05, "CCSD(T) on a cluster": null, "HSE06-D3(BJ)": -1.85, "rev-vdW-DF2": -1.95, "RPBE": -2.3, "ωB97M-V on a cluster": null}, "agreement": "The slab's 3 methods with dispersion agree on the sign, and span 0.20 eV, or 10% of r²SCAN+rVV10's value. RPBE, without dispersion, has the same sign as r²SCAN+rVV10.", "zero_point_term_to_add_eV": {"r²SCAN+rVV10": 0.01}}, {"quantity": "desorption energy of what leaves", "definition": "The energy of the products apart less that of the path's end. It includes the surface's relaxation afterwards, and no barrier to it was searched for.", "eV": {"r²SCAN+rVV10": 0.41, "CCSD(T) on a cluster": null, "HSE06-D3(BJ)": 0.64, "rev-vdW-DF2": 0.42, "RPBE": -0.29, "ωB97M-V on a cluster": null}, "agreement": "The slab's 3 methods with dispersion agree on the sign, and span 0.23 eV, or 56% of r²SCAN+rVV10's value. RPBE, without dispersion, has the opposite sign to r²SCAN+rVV10.", "zero_point_term_to_add_eV": {"r²SCAN+rVV10": -0.01}}], "rate_constants": {"about": "log₁₀ of rates in s⁻¹ over one saddle at one site, by harmonic transition-state theory. Each takes its method's energies, and r²SCAN+rVV10's quantum vibrations of the atoms that the zero-point terms cover, with those under 50 cm⁻¹ raised to that. The spread is that of the methods with dispersion. It isn't the whole error, since tunnelling, other paths, anharmonic motion and the other atoms' entropy are left out. None is given where a barrier is too low for the theory, or from a molecule that the method binds by under 3kT. They haven't been checked against measurements, and aren't rates of growth or etching.", "tables": [{"of": "From the gas over the saddle. It's for a free site and an ideal gas at 1 Torr, and holds while adsorbed molecules mostly desorb again. None is given where they would mostly fill the site.", "rates": [{"celsius": 25, "log10_per_second": {"r²SCAN+rVV10": 0.1, "HSE06-D3(BJ)": -4.1, "rev-vdW-DF2": null, "RPBE": -4.3}}, {"celsius": 250, "log10_per_second": {"r²SCAN+rVV10": 1.8, "HSE06-D3(BJ)": -0.7, "rev-vdW-DF2": 3.9, "RPBE": -0.8}, "spread_in_decades": 4.6}, {"celsius": 600, "log10_per_second": {"r²SCAN+rVV10": 2.7, "HSE06-D3(BJ)": 1.2, "rev-vdW-DF2": 4.0, "RPBE": 1.2}, "spread_in_decades": 2.8}]}, {"of": "From the path's start over the saddle. The molecule can desorb instead, so this doesn't rank gases by how readily they react.", "rates": [{"celsius": 25, "log10_per_second": {"r²SCAN+rVV10": 1.1, "HSE06-D3(BJ)": -2.4, "rev-vdW-DF2": 3.0, "RPBE": 0.0}, "spread_in_decades": 5.4}, {"celsius": 250, "log10_per_second": {"r²SCAN+rVV10": 5.9, "HSE06-D3(BJ)": 3.9, "rev-vdW-DF2": 6.9, "RPBE": 5.2}, "spread_in_decades": 3.0}, {"celsius": 600, "log10_per_second": {"r²SCAN+rVV10": 8.4, "HSE06-D3(BJ)": 7.2, "rev-vdW-DF2": 9.0, "RPBE": 8.0}, "spread_in_decades": 1.8}]}, {"of": "Backwards from the path's end over the saddle. The molecule can desorb instead, so this doesn't rank gases by how readily they react.", "rates": [{"celsius": 25, "log10_per_second": {"r²SCAN+rVV10": -25.5, "HSE06-D3(BJ)": -26.4, "rev-vdW-DF2": -19.9, "RPBE": null}, "spread_in_decades": 6.5}, {"celsius": 250, "log10_per_second": {"r²SCAN+rVV10": -9.1, "HSE06-D3(BJ)": -9.6, "rev-vdW-DF2": -5.9, "RPBE": null}, "spread_in_decades": 3.7}, {"celsius": 600, "log10_per_second": {"r²SCAN+rVV10": -0.4, "HSE06-D3(BJ)": -0.7, "rev-vdW-DF2": 1.5, "RPBE": null}, "spread_in_decades": 2.2}]}]}, "notes": ["A separate search over sites and conformers found no product of this equation alone that lies more than 0.05 eV below this path's.", "CCSD(T) on a cluster gave no energy for the saddle, the path's end and the surface after the step. A closed shell or a doublet on the cluster can't stand for the slab's spin.", "HSE06-D3(BJ)'s values, and those on a cluster that build on them, are less sure, since the program warned of the saddle (gap may close).", "ωB97M-V on a cluster gave no energy for the saddle, the path's end and the surface after the step. A closed shell or a doublet on the cluster can't stand for the slab's spin."], "states": {"about": "All of these are r²SCAN+rVV10's, unless a key names another method. An atom's number is its place in the cell, and a bonded neighbour is any atom within about 1.3 times the sum of the covalent radii, which at a saddle can be a mere contact. Energies count from the surface before the step, with any arriving gas far away. An imaginary wavenumber is from DFT's curvature along a direction that the optimiser's model gave, so its size is a lower limit. Stiff vibrations are the harmonic ones above 1300 cm⁻¹, of the atoms around the reacting bonds alone. Bader's charges are left out where their basins were doubtful, and on a slab with covalent bonds between like atoms, where their signs can mislead. Löwdin's are on another scale, and are too positive by the electrons that their orbitals miss, as their mean shows. Atoms' moments are Hirshfeld's. A slab's gap and edges are those of the whole thin slab at its k-points, surface states and underside included, so they aren't the material's own. Those points omit Γ, so they can overstate even the slab's gap, and serve only to compare states. Where a molecule has no bound empty level, its LUMO is a state of its box. The dipole is the whole cell's, and is positive where its positive end is on top.", "in_order": [{"state": "the surface before the step", "is": "a minimum", "lengths_Å": {"Si49–Si48": 2.42}, "stiff_vibrations_per_cm": [2208], "bonded_neighbours_Å": {"Si48": "Si56 2.37, Si33 2.41, Si36 2.41, Si49 2.42", "Si49": "Br80 2.23, Br83 2.23, Br81 2.24, Si48 2.42"}, "loewdin_charges_e": {"Si48": 0.01, "Si49": 0.67, "mean of all atoms": 0.04}, "gap_eV": {"r²SCAN+rVV10": 1.8, "HSE06-D3(BJ)": 2.23}, "band_edges_from_the_vacuum_eV": {"r²SCAN+rVV10": {"highest_filled": -5.53, "lowest_empty": -3.73}, "HSE06-D3(BJ)": {"highest_filled": -5.79, "lowest_empty": -3.55}}, "dipole_e_Å": -0.14}, {"state": "the arriving gas", "is": "an atom of Br", "bonded_neighbours_Å": {"Br85": "none"}, "loewdin_charges_e": {"Br85": 0.01, "mean of all atoms": 0.01}, "moments_muB": {"molecule": 1.0, "Br85": 1.0}}, {"state": "the path's start", "is": "a minimum", "energy_eV": -0.44, "lengths_Å": {"Si49–Br85": 4.56, "Si49–Si48": 2.42}, "stiff_vibrations_per_cm": [2208], "bonded_neighbours_Å": {"Si48": "Si56 2.37, Si33 2.41, Si36 2.41, Si49 2.42", "Si49": "Br80 2.22, Br81 2.22, Br83 2.27, Si48 2.42", "Br85": "none"}, "loewdin_charges_e": {"Si48": 0.02, "Si49": 0.65, "Br85": -0.23, "mean of all atoms": 0.04}, "moments_muB": {"cell": 1.0, "Br85": 0.69, "Br83": 0.17}, "gap_eV": {"r²SCAN+rVV10": 0.21, "HSE06-D3(BJ)": 0.63}, "dipole_e_Å": -0.52}, {"state": "the saddle", "is": "a saddle", "energy_eV": 0.21, "lengths_Å": {"Si49–Br85": 2.83, "Si49–Si48": 2.53}, "angles_deg": {"Si48–Si49–Br85": 173}, "imaginary_wavenumber_per_cm": 180, "stiff_vibrations_per_cm": [2214], "bonded_neighbours_Å": {"Si48": "Si56 2.38, Si33 2.42, Si36 2.44, Si49 2.53", "Si49": "Br80 2.23, Br81 2.24, Br83 2.27, Br85 2.83, Si48 2.53", "Br85": "Si49 2.83"}, "loewdin_charges_e": {"Si48": -0.01, "Si49": 0.69, "Br85": -0.32, "mean of all atoms": 0.04}, "moments_muB": {"cell": 1.0, "Br85": 0.37}, "gap_eV": {"r²SCAN+rVV10": 0.02, "HSE06-D3(BJ)": 0.06}, "dipole_e_Å": -0.76}, {"state": "the path's end", "is": "a minimum", "energy_eV": -2.05, "lengths_Å": {"Si49–Br85": 2.19, "Si49–Si48": 5.02}, "stiff_vibrations_per_cm": [2186], "bonded_neighbours_Å": {"Si48": "Si36 2.33, Si56 2.34, Si33 2.36", "Si49": "Br85 2.19, Br83 2.20, Br80 2.20, Br81 2.20", "Br85": "Si49 2.19"}, "loewdin_charges_e": {"Si48": 0.01, "Si49": 0.89, "Br85": -0.14, "mean of all atoms": 0.04}, "moments_muB": {"cell": -1.0, "Si48": -0.53}, "gap_eV": {"r²SCAN+rVV10": 0.9, "HSE06-D3(BJ)": 1.24}, "dipole_e_Å": 0.05}, {"state": "the surface after the step", "is": "a minimum", "stiff_vibrations_per_cm": [2161], "bonded_neighbours_Å": {"Si48": "Si36 2.33, Si56 2.34, Si33 2.35"}, "loewdin_charges_e": {"Si48": 0.01, "mean of all atoms": 0.04}, "moments_muB": {"cell": -1.0, "Si48": -0.54}, "gap_eV": {"r²SCAN+rVV10": 0.92, "HSE06-D3(BJ)": 1.25}, "band_edges_from_the_vacuum_eV": {"r²SCAN+rVV10": {"highest_filled": -4.84, "lowest_empty": -3.91}, "HSE06-D3(BJ)": {"highest_filled": -5.02, "lowest_empty": -3.77}}, "dipole_e_Å": 0.04}, {"state": "the leaving gas", "is": "a molecule of SiBr₄", "lengths_Å": {"Si49–Br85": 2.19}, "bonded_neighbours_Å": {"Si49": "Br80 2.19, Br85 2.19, Br81 2.19, Br83 2.19", "Br85": "Si49 2.19"}, "loewdin_charges_e": {"Si49": 0.9, "Br85": -0.14, "mean of all atoms": 0.07}, "homo_lumo_gap_eV": {"r²SCAN+rVV10": 5.37, "HSE06-D3(BJ)": 6.11}}]}, "structures": {"about": "Positions in Å of the reacting groups and the atoms that hold them, with the vacuum along +z. The minima and saddles are r²SCAN+rVV10's. The slab is periodic in its plane, so two bonded atoms may be printed a cell apart.", "the path's start": "Si33 -0.04 5.43 12.55; Si36 2.76 2.81 12.42; Si48 1.28 3.97 13.93; Si49 1.62 4.86 16.15; Si56 0.41 2.02 14.95; Br80 -0.44 5.18 16.90; Br81 2.53 3.42 17.58; Br83 2.58 6.86 16.61; Br85 1.63 8.60 18.77", "the saddle": "Si33 -0.01 5.40 12.60; Si36 2.73 2.84 12.47; Si48 1.34 4.03 14.07; Si49 1.59 4.93 16.42; Si56 0.43 2.02 14.96; Br80 -0.63 5.02 16.64; Br81 2.59 3.18 17.39; Br83 2.55 6.99 16.35; Br85 1.53 5.88 19.08", "the path's end": "Si33 -0.02 5.44 12.48; Si36 2.74 2.76 12.30; Si48 1.35 3.97 13.72; Si49 1.81 5.16 18.58; Si56 0.49 2.18 14.96; Br80 -0.13 5.38 17.57; Br81 2.53 3.10 18.35; Br83 3.25 6.54 17.67; Br85 1.58 5.62 20.71"}, "notes_on_the_results": {"doubts": ["A lower electronic state turned up at the path's end, and was relaxed there. The path itself was followed in a higher one.", "One of the potential's lowest adsorbed complexes reacted as DFT relaxed it, by this step or another, so there may be a way with no barrier."]}, "run_times": ["r²SCAN+rVV10 relaxation, with the learned potential PET-MAD choosing the steps, 14 runs (80 to 85 atoms): 33 to 1,084 s each on 16 vCPUs (AMD EPYC, Intel Xeon).", "r²SCAN+rVV10 single point, with a search for lower electronic states, 17 runs (80 to 85 atoms): 41 to 418 s each on 16 vCPUs (AMD EPYC, AMD EPYC 9755, Intel Xeon, Intel Xeon 6975P-C).", "search for the lowest product with the learned potential PET-MAD and D3(BJ), 3 runs (82 to 85 atoms): 110 to 273 s each on 16 vCPUs (AMD EPYC).", "r²SCAN+rVV10 relaxation of a molecule in the DFT code, with the learned potential PET-MAD choosing the steps, 4 runs (1 to 5 atoms): 11 to 67 s each on 8 vCPUs (AMD EPYC, Intel Xeon).", "r²SCAN+rVV10 single point of a molecule in the DFT code, with a search for lower electronic states, 4 runs (1 to 5 atoms): 13 to 78 s each on 8 vCPUs (AMD EPYC, Intel Xeon).", "relaxations with the learned potential PET-MAD and D3(BJ) (84 atoms): 168 s on 8 vCPUs (AMD EPYC).", "search for the step's paths with the learned potential PET-MAD and D3(BJ) (85 atoms): 453 s on 16 vCPUs (AMD EPYC).", "starts for a second search with the learned potential PET-MAD and D3(BJ) (85 atoms): 129 s on 8 vCPUs (AMD EPYC).", "searches for saddles and their ends with a learned potential, and not DFT (85 atoms): 31 s on one shared H100.", "single points on a second search's paths with the learned potential PET-MAD and D3(BJ) (85 atoms): 108 s on 4 vCPUs (AMD EPYC).", "r²SCAN+rVV10 search for saddles and their ends in the DFT code, with the learned potential PET-MAD choosing the steps (85 atoms): 1,657 s on 16 vCPUs (Intel Xeon).", "first guesses at the step's saddles with the learned potential PET-MAD and D3(BJ) (85 atoms): 193 s on 16 vCPUs (AMD EPYC).", "relaxations with a learned potential, and not DFT (80 atoms): 6 s on one shared H100.", "checks of the proposed structures with the learned potential PET-MAD and D3(BJ) (85 atoms): 35 s on 8 vCPUs (AMD EPYC).", "rev-vdW-DF2 single point of a molecule in the DFT code, with a search for lower electronic states, 2 runs (1 to 5 atoms): 23 to 55 s each on 8 vCPUs (AMD EPYC).", "RPBE single point of a molecule in the DFT code, with a search for lower electronic states, 2 runs (1 to 5 atoms): 12 to 26 s each on 8 vCPUs (AMD EPYC).", "HSE06-D3(BJ) single point of a molecule in the DFT code, with a search for lower electronic states, 2 runs (1 to 5 atoms): 13 to 24 s each on 8 vCPUs (AMD EPYC).", "rev-vdW-DF2 single point, with a search for lower electronic states (84 atoms): 44 s on 16 vCPUs (AMD EPYC).", "RPBE single point, with a search for lower electronic states (84 atoms): 40 s on 16 vCPUs (Intel Xeon).", "HSE06-D3(BJ) single point, with a search for lower electronic states (84 atoms): 14 s on one H100.", "rev-vdW-DF2 single points on 4 structures in the DFT code, with a search for lower electronic states (85 atoms): 443 s on 16 vCPUs (AMD EPYC).", "RPBE single points on 4 structures in the DFT code, with a search for lower electronic states (85 atoms): 562 s on 16 vCPUs (Intel Xeon).", "HSE06-D3(BJ) single points on 4 structures in the DFT code, with a search for lower electronic states (85 atoms): 57 s on one H100.", "r²SCAN+rVV10 force constants by finite differences in the DFT code, 5 runs (80 to 85 atoms): 453 to 1,721 s each on 16 vCPUs (AMD EPYC, Intel Xeon).", "r²SCAN+rVV10 force constants by finite differences in the DFT code, 2 runs (1 to 5 atoms): 54 to 67 s each on 8 vCPUs (AMD EPYC).", "search for open lines to the bond with the learned potential PET-MAD and D3(BJ) (85 atoms): 523 s on 16 vCPUs (Intel Xeon).", "r²SCAN+rVV10 search for a direct attack in the DFT code, with the learned potential PET-MAD choosing the steps, 5 runs (85 atoms): 2,179 to 5,106 s each on 16 vCPUs (AMD EPYC, Intel Xeon).", "single points of a molecule or a capped cluster in HSE06-D3(BJ), ωB97M-V, r²SCAN+rVV10, in a triple-zeta basis, in the DFT code, 4 runs (1 to 18 atoms): 3 to 128 s each on 8 vCPUs (AMD EPYC, AMD EPYC 9755).", "CCSD(T) of a molecule or a capped cluster in a triple-zeta basis, with MP2 in a quadruple-zeta one, in the DFT code, 2 runs (17 to 18 atoms): 152 to 2,762 s each on 32 vCPUs (Intel Xeon).", "CCSD(T) of a molecule or a capped cluster in a triple-zeta basis, with MP2 in a quadruple-zeta one, in the DFT code (1 atoms): 4 s on 8 vCPUs (AMD EPYC).", "CCSD(T) of a molecule or a capped cluster in a triple-zeta basis, with MP2 in a quadruple-zeta one, in the DFT code (5 atoms): 46 s on 16 vCPUs (Intel Xeon)."]}